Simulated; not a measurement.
{"subject": "Segregation of Ag to the coincidence interface of Ir(111) with O-terminated α-quartz SiO2(0001)", "series": ["Guests at the coincidence interface of Ir(111) with O-terminated α-quartz SiO2(0001), in which the guest changes", "Ag at the interfaces of Ir (fcc), in which the other material or the faces that meet changes"], "method": "Plane-wave PAW r²SCAN, at a cutoff of 570 eV, with no spin–orbit coupling, zero-point energy or entropy. The periodic cell has 146 sites and one guest for every 0.83 nm² of the interface, 9.8 Å from its images. Its size is fixed, and its second interface, whose atoms are held, is 12.7 Å away across the Ir. The learned potential PET-MAD proposed forms at the interface from 41 starts. r²SCAN relaxed 7 of those forms, mostly the likeliest to be lowest. The perfect crystal, in a cell of 108 sites, was searched likewise. The starts had the guest both on sites and in holes, and an atom that it replaces goes to the perfect crystal. A guest beside a vacancy wasn't tried, and a large one may lie lower there. Nor was it tried on the sites of the SiO2 or inside that, where it may lie lower. Relaxations ran to 0.015 eV/Å, looser than the program's default, on 6 k-points with a Gaussian smearing of 0.25 eV. Each energy is a single point on 31 k-points, at a smearing of 0.15 eV, with a search for lower electronic states, extrapolated to no smearing. In those the program solves a few k-points and interpolates to the rest, which isn't its default, and the search's trials take a coarser mesh. The other cells' meshes are about as dense. The other methods are such single points on r²SCAN's lowest structures, scaled to their own volume of Ir: PBEsol (510 eV, lengths × 0.9959) and RPBE (510 eV, lengths × 1.011). Neighbours are an element's atoms up to 1.25 times as far as its nearest. A segregation energy is a form's energy less that of the guest's lowest form in the perfect crystal, so a negative one means that the interface binds it. Whether the guest would dissolve or precipitate isn't tested.", "known_errors": "In our tests on 6 cases at interfaces, twice the area moved the lowest segregation energy by 0.04 eV on average (8% of the mean size, and at most 0.11 eV), and the change in the work of separation by 0.07 eV on average (8% of the mean size, and at most 0.18 eV). Harder searches on other potentials found a form over 0.05 eV lower, in the bulk or at the interface, in none of 20 random cases, and on the faces in 4 of 20. None of those tests had a compound wire or SiO2. ", "lab_check": "Too few measurements could be compared to pass or fail our segregation energies at interfaces. Against the only one, a loosely measured enthalpy at Al's interface with Al₂O₃, r²SCAN bound the guest too weakly, by 57% of the measured size.", "clean_interface": {"method": "r²SCAN", "surface_cells_of_wire_and_partner": [13, 4], "angle_between_their_shortest_lattice_vectors_deg": 13.9, "wire_strain_percent": 0, "partner_principal_strains_percent": [-0.4, -0.4], "wire_thickness_A": 12.7, "partner_thickness_A": 11.1, "wire_atoms_in_a_full_layer": 13, "wire_atoms_added_at_the_interface": 0, "wires_outer_layers": [{"atoms": 13, "spacing_from_the_partners_first_layer_A": 1.86}], "pairs_across_the_interface": {"Ir-O": {"shortest_A": 1.94, "within_2.48_A": {"pairs_per_nm2": 14.4, "mean_A": 2.1}}, "Ir-Si": {"shortest_A": 3.01, "within_3.02_A": {"pairs_per_nm2": 1.2, "mean_A": 3.01}}}, "work_of_parting_one_layer_within_the_wire_J_m2": 5.17, "bonds_that_the_partners_bare_face_formed_A": {"O-O": [1.6, 1.61, 1.61, 1.61]}, "partner": "Every layer of it has distorted, by 0.25 to 0.74 Å.", "found_by": "learned potentials' searches over translations and the number of the wire's atoms, with the lowest forms relaxed in r²SCAN. The orientation and termination were chosen, and the interface was kept sharp."}, "in_the_perfect_crystal": [{"form": "in place of Ir", "r²SCAN": {"site_without_the_guest": {"neighbours": "12 Ir at a mean 2.72 Å", "Voronoi_volume_A3": 14.2}, "guest_to_neighbours_A": {"Ir": [2.76, 2.76, 2.76, 2.76, 2.76, 2.76, 2.76, 2.76, 2.76, 2.76, 2.76, 2.76]}, "guest_Voronoi_volume_A3": 14.9, "largest_move_of_the_host_A": 0.04, "guest_Bader_charge_e": 0.2}}], "at_the_interface": [{"form": "in place of Ir, 1.0 Å from the plane (the roomiest site)", "such_places_per_nm2": 1.2, "r²SCAN": {"site_without_the_guest": {"neighbours": "9 Ir at a mean 2.69 Å, 5 O at a mean 3.34 Å and 2 Si at a mean 3.95 Å", "Voronoi_volume_A3": 16.3}, "guest_off_that_site_A": 0.47, "guest_to_neighbours_A": {"Ir": [2.76, 2.77, 2.79, 2.79, 2.8, 2.85, 2.98, 3.0, 3.06], "O": [2.8, 2.93, 3.13, 3.17, 3.21], "Si": [3.2]}, "guest_Voronoi_volume_A3": 17.2, "largest_move_of_the_host_A": 0.09, "guest_Bader_charge_e": 0.33, "segregation_energy_eV": -1.73}}, {"form": "in place of Ir, 1.0 Å from the plane", "such_places_per_nm2": 1.2, "r²SCAN": {"site_without_the_guest": {"neighbours": "9 Ir at a mean 2.69 Å, 5 O at a mean 3.34 Å and 1 Si at a mean 3.52 Å", "Voronoi_volume_A3": 16.2}, "guest_off_that_site_A": 0.46, "guest_to_neighbours_A": {"Ir": [2.74, 2.76, 2.77, 2.78, 2.8, 2.86, 2.96, 3.03, 3.07], "O": [2.85, 2.89, 3.16, 3.17, 3.18], "Si": [3.19]}, "guest_Voronoi_volume_A3": 17.2, "largest_move_of_the_host_A": 0.08, "guest_Bader_charge_e": 0.32, "segregation_energy_eV": -1.63}}, {"form": "in place of Ir, 1.0 Å from the plane", "such_places_per_nm2": 1.2, "r²SCAN": {"site_without_the_guest": {"neighbours": "2 O at a mean 2.54 Å and 9 Ir at a mean 2.70 Å", "Voronoi_volume_A3": 14.3}, "guest_off_that_site_A": 0.49, "guest_to_neighbours_A": {"O": [2.46, 2.5, 2.99, 3.02], "Ir": [2.73, 2.77, 2.77, 2.77, 2.87, 2.88, 2.96, 3.06, 3.09]}, "guest_Voronoi_volume_A3": 16.1, "largest_move_of_the_host_A": 0.47, "guest_Bader_charge_e": 0.45, "segregation_energy_eV": -1.52}}, {"form": "in place of Ir, 1.0 Å from the plane", "such_places_per_nm2": 1.2, "r²SCAN": {"site_without_the_guest": {"neighbours": "2 O at a mean 2.61 Å and 9 Ir at a mean 2.70 Å", "Voronoi_volume_A3": 14.7}, "guest_off_that_site_A": 0.44, "guest_to_neighbours_A": {"O": [2.61, 2.62, 3.12, 3.15], "Ir": [2.73, 2.77, 2.78, 2.79, 2.79, 2.85, 2.97, 3.0, 3.09], "Si": [3.42, 3.68, 4.18]}, "guest_Voronoi_volume_A3": 16.6, "largest_move_of_the_host_A": 0.53, "guest_Bader_charge_e": 0.4, "segregation_energy_eV": -1.51}}, {"form": "in place of Ir, 0.9 Å from the plane", "such_places_per_nm2": 1.2, "r²SCAN": {"site_without_the_guest": {"neighbours": "1 O at a mean 2.15 Å and 9 Ir at a mean 2.71 Å", "Voronoi_volume_A3": 14.3}, "guest_off_that_site_A": 0.53, "guest_to_neighbours_A": {"O": [2.58, 2.94, 2.96, 3.08], "Ir": [2.74, 2.75, 2.75, 2.79, 2.83, 2.87, 3.01, 3.09, 3.09], "Si": [3.08]}, "guest_Voronoi_volume_A3": 16.7, "largest_move_of_the_host_A": 0.71, "guest_Bader_charge_e": 0.39, "segregation_energy_eV": -1.23}}, {"form": "in place of Ir, 0.9 Å from the plane (the tightest site)", "such_places_per_nm2": 1.2, "r²SCAN": {"site_without_the_guest": {"neighbours": "1 O at a mean 1.94 Å and 9 Ir at a mean 2.71 Å", "Voronoi_volume_A3": 13.2}, "guest_to_neighbours_A": {"O": [2.03], "Ir": [2.73, 2.77, 2.78, 2.79, 2.8, 2.83, 2.83, 2.86, 2.89]}, "guest_Voronoi_volume_A3": 14.8, "largest_move_of_the_host_A": 0.32, "guest_Bader_charge_e": 0.41, "segregation_energy_eV": 0.2}}], "lowest_form": {"segregation_energy_eV": {"r²SCAN": -1.73, "PBEsol": -1.63, "RPBE": -1.61}, "agreement": "The methods agree on the sign. In r²SCAN, PBEsol and RPBE the interface binds the guest. They span 0.12 eV, or 7% of the largest."}, "cohesion": {"method": "The cell is parted between its two materials by 13 Å of vacuum, with a dipole correction, and relaxed. The change in the work of separation is the guest's energy on the faces less that in its lowest form at the interface (Rice and Wang's measure), so a positive one strengthens it and a negative one embrittles it. This is ideal brittle parting, with no plasticity, and it matters only as far as the guest gathers there. r²SCAN relaxed 3 of the potential's forms on the faces. The two materials stay joined at the cell's second interface.", "lab_check": "This sort missed its lab check, of the sign of a guest's effect on adhesion. With the guest in the lowest form that counted on either face, r²SCAN (in some cases r²SCAN+rVV10) had the right sign in 12 of 13 cases where it lowers a measured adhesion, and in 6 of 11 where it raises one (3 of 11 before we found values on oxides' faces unsound, and stopped counting them). With the guest kept on the wire's face those were 9 of 13 and 9 of 11. Most of the measurements are loose, and a bare face can be far more reactive than a real one.", "doubts": ["The bare oxygen-rich face is far more reactive than a real one, and the lowest way of pairing its oxygens wasn't searched for.", "Some of these results are doubtful; see the notes after them."], "with_the_guest_on_the_face_of_the_wire": {"form": "added, 2.2 Å beyond the outermost plane of the face of Ir", "r²SCAN": {"guest_to_neighbours_A": {"Ir": [2.73, 2.73, 2.73]}, "largest_move_of_the_host_A": 0.04, "guest_Bader_charge_e": 0.24, "change_in_work_function_eV": -0.88, "segregation_energy_eV": -1.44}, "change_in_work_of_separation_eV_per_guest": {"r²SCAN": 0.29, "PBEsol": 0.3, "RPBE": -0.03}, "at_this_coverage": {"r²SCAN": {"J_m2": 0.06, "percent_of_the_clean_work": 1.6}}, "agreement": "In r²SCAN and PBEsol it raises the work of this parting, which may not be the easiest. In RPBE the value is within 0.05 eV of zero. They span 0.33 eV, or 110% of the largest."}, "with_the_guest_on_the_face_of_the_other_material": "No value is given. That parting may be the easier one.", "notes_on_the_results": {"doubts": ["So its faces are metastable, and the value of a guest that disturbs them is unsure by up to about 3.6 eV."]}}, "structure": {"about": "The lowest form at the interface, relaxed in r²SCAN, in Å, from the guest outwards. The interface is normal to z.", "cell": [[9.515, 2.354, 0.0], [-6.797, 7.063, 0.0], [0.9, 0.048, 23.887]], "atoms": "Ag 0.00 0.00 0.00; Ir 1.33 -2.38 -0.40; Ir 2.73 -0.05 -0.51; Ir -1.45 -2.35 -0.38; Ir -1.37 2.38 -0.46; O -0.17 2.44 1.36; Ir 1.32 2.47 -0.17; Ir -2.82 0.01 -0.41; O -0.55 -0.06 2.88; Ir 1.28 0.77 -2.58; Ir -0.08 -1.57 -2.55; Ir -1.42 0.78 -2.59; O -1.46 -2.27 1.59; O 1.37 -2.38 1.58; Si -1.85 -0.94 2.43; O -2.82 0.00 1.54; O 1.97 0.38 3.18; O 2.79 2.29 1.38; O 3.72 -0.17 1.28; Ir 2.63 -1.59 -2.58; Si 0.60 0.10 3.99; Si 3.17 0.97 2.31; Ir -0.03 3.12 -2.59; Ir -2.77 -1.55 -2.54; Si -0.64 3.72 2.33; Ir 4.06 -2.36 -0.46; Si 1.69 -3.74 2.41; Ir -4.11 2.36 -0.41; O -2.59 -1.38 3.80; Ir 2.62 3.15 -2.60; O -1.74 3.11 3.30; Ir 4.00 0.81 -2.65; Ir 1.30 -3.91 -2.59; Ir -1.43 -3.90 -2.58; Ir -2.78 3.11 -2.56; Ir -4.16 0.79 -2.55; O -4.16 2.35 1.53; Ir 1.28 -0.76 -4.79; Ir -1.43 -0.77 -4.80; Ir -0.07 1.58 -4.82; O 0.64 -1.24 4.90; O 0.38 1.37 4.98; Ir 5.32 0.07 -0.46; O 0.53 4.44 3.17; Ir -5.56 0.05 -0.45; O 4.38 1.40 3.26; O 2.51 -3.38 3.76; Ir 2.65 1.58 -4.80; Ir -0.06 -3.12 -4.82; Ir -2.78 1.59 -4.81; O -3.13 1.61 4.94; O 5.54 -2.24 1.29; Si -2.92 3.11 4.40; O -0.76 -3.49 4.98; Si -4.09 -1.53 4.34; Ir 5.36 -1.55 -2.67; O 2.15 3.33 4.84; Ir 4.01 -0.77 -4.83; Ir 2.64 -3.13 -4.82; Ir 1.29 3.92 -4.80; Si 0.02 -2.37 5.87; Ir -2.78 -3.13 -4.80; Ir -1.43 3.93 -4.82; Ir -4.14 -0.77 -4.81; Si 1.29 2.40 5.85; O 5.13 -0.72 4.69; Ir -0.07 0.01 -7.03; Ir 6.70 -2.26 -0.46; O -4.27 -0.66 5.69; O -1.07 -1.75 6.90; Si -3.70 0.76 6.20; Ir -6.90 2.40 -0.47; O 2.33 1.64 6.81; O 1.27 -3.00 6.69; O -6.45 2.52 2.84; Ir -5.51 1.58 -4.82; O 0.29 3.25 6.78; Ir -1.42 -2.34 -7.02; O 3.41 -0.72 6.68; Ir 1.30 -2.34 -7.05; Ir 2.65 0.01 -7.06; Ir 1.28 2.37 -7.06; Ir -1.43 2.36 -7.04; Ir -2.79 0.01 -7.05; O -2.49 0.46 7.22; O 4.27 -3.00 5.63; Si 4.66 -1.50 6.03; Si -1.68 -0.71 7.98; Si 3.07 0.51 7.66; Ir 4.01 -2.35 -7.02; Ir -4.13 2.36 -7.02; O -4.91 1.55 6.92; O -0.48 0.02 8.75; Ir 5.36 0.01 -7.05; Si -7.58 2.32 3.96; Ir -5.51 0.00 -7.01; O 2.10 -0.06 8.81; Ir -0.07 -1.55 -9.20; O 5.84 -1.55 7.14; O -3.38 3.16 8.19; Ir 1.29 0.82 -9.31; Ir -1.44 0.82 -9.31; O 4.37 1.10 8.40; O -2.65 -1.44 9.05; Si -4.91 2.97 7.70; Si 0.79 0.23 9.68; Ir -0.09 3.15 -9.25; Ir 2.66 -1.54 -9.31; Ir -2.79 -1.54 -9.29; O -1.01 3.68 9.08; O 0.99 -4.11 9.03; Ir 6.73 -2.33 -7.03; Ir 4.01 0.80 -9.23; Ir -6.87 2.38 -7.03; Ir -1.44 -3.93 -9.21; Ir -4.13 0.81 -9.24; Ir 1.30 -3.89 -9.30; Ir -2.80 3.16 -9.27; Si -2.47 3.15 9.54; O 0.79 1.63 10.47; Si -0.45 -4.32 9.70; Si 6.66 -2.72 7.89; O -2.26 1.75 10.37; Ir 5.37 -1.53 -9.29; O 0.82 -0.93 10.86; Si 5.36 0.80 9.64; O -0.69 -3.07 10.73; O 2.32 3.74 10.56; O 3.51 -2.90 10.52; Ir 1.24 -0.79 -11.41; Ir -1.42 -0.77 -11.40; Ir -6.86 0.80 -9.22; Ir -0.09 1.61 -11.45; O 5.08 -0.60 10.40; O -4.44 -0.37 10.79; Ir -0.12 -3.19 -11.39; Ir 2.70 1.56 -11.42; O 7.96 -2.03 8.53; Ir -2.83 1.61 -11.54; Ir 1.30 3.88 -11.38; Ir -1.42 3.95 -11.39; Ir 2.63 -3.09 -11.44; Ir -4.14 -0.76 -11.41; Ir -2.76 -3.16 -11.45; Ir 4.05 -0.77 -11.49; Ir -5.51 1.60 -11.37"}, "run_times": ["relaxations with the learned potential PET-MAD, which propose the guest's sites, 3 runs (108 to 146 atoms): 192 to 1,113 s each on 16 vCPUs (AMD EPYC).", "r²SCAN relaxation, 4 runs (108 to 109 atoms): 135 to 880 s each on 8 vCPUs (AMD EPYC).", "r²SCAN single point, with a search for lower electronic states, in the DFT code, 10 runs (108 to 147 atoms): 302 to 2,474 s each on 16 vCPUs (AMD EPYC, Intel Xeon, Intel Xeon 6975P-C).", "r²SCAN single point, with a search for lower electronic states, in the DFT code, 3 runs (108 to 146 atoms): 45 to 72 s each on one H200.", "PBEsol stresses of the perfect crystal, for its lattice, in the DFT code (1 atoms): 5 s on 16 vCPUs (AMD EPYC).", "PBEsol single point, with a search for lower electronic states, in the DFT code, 2 runs (108 to 146 atoms): 282 to 314 s each on 16 vCPUs (AMD EPYC, Intel Xeon).", "PBEsol single point, with a search for lower electronic states, in the DFT code, 3 runs (108 to 146 atoms): 22 to 30 s each on one H200.", "RPBE stresses of the perfect crystal, for its lattice, in the DFT code (1 atoms): 5 s on 16 vCPUs (AMD EPYC).", "RPBE single point, with a search for lower electronic states, in the DFT code, 2 runs (108 to 146 atoms): 230 to 521 s each on 16 vCPUs (AMD EPYC, Intel Xeon).", "RPBE single point, with a search for lower electronic states, in the DFT code, 5 runs (108 to 147 atoms): 26 to 60 s each on one H100.", "r²SCAN relaxation (146 atoms): 18 s on one H100.", "r²SCAN relaxation, 16 runs (146 to 147 atoms): 349 to 2,023 s each on 16 vCPUs (AMD EPYC, Intel Xeon, Intel Xeon 6975P-C).", "r²SCAN relaxation (146 atoms): 22 s on one H200.", "PBEsol single point, with a search for lower electronic states, in the DFT code, 2 runs (146 to 147 atoms): 36 to 38 s each on one H100."]}